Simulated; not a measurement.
{"formula": "Ti3NbN4", "space_group": "Pm-3m", "property": "core-level binding energy in X-ray photoemission", "of": {"line": "Nb 3d5/2"}, "method": {"name": "HSE06 without the valence electrons' spin–orbit coupling, with a core electron lifted to the Fermi level on one atom in a supercell of 64 atoms, and the valence electrons relaxed (ΔSCF)", "program": "dft", "known_error": "In our tests without moments, this calculation in HSE06 put 15 measured lines of elements past Ti too low by 0.4 to 2.8 eV, so only differences between one element's crystals should be set against measurements."}, "notes": ["The energies are the calculation's own, with no measured line to set their scale. In the supercell, the DFT code's search for a lower state of the electrons was off. Satellites, vibrations and surfaces are left out."], "structure": {"cell": {"a": 4.285}, "sites": [["Ti", "3c", 0, 0.5, 0.5], ["Nb", "1a", 0, 0, 0], ["N", "1b", 0.5, 0.5, 0.5], ["N", "3d", 0.5, 0, 0]], "relaxed_in": "r²SCAN", "starting_structure": "an ordered model of a disordered alloy, made by putting other elements into a structure from the Materials Project or the Crystallography Open Database and relaxing it with the learned potential PET-OMat"}, "values": {"binding_energy_from_the_fermi_level_eV": 203.18, "counted_from": "the Fermi level"}, "ground_state": {"method": "r²SCAN", "program": "dft", "energy_above_hull_meV_per_atom": 61, "magnetic_order": "none"}, "notes_on_the_results": {"notes": ["The same calculation in plain r²SCAN gives 204.60 eV. Part of that difference is the core's own, and alike in all of the element's crystals."]}, "run_times": {"this_property": ["HSE06 single point (8 atoms, 432 k-points): 33 s on 16 vCPUs (AMD EPYC).", "HSE06 ΔSCF core-level binding energy from a ground state and a spin-polarised core-hole run (64 atoms, 54 k-points): 20 min on 32 vCPUs (AMD EPYC).", "r²SCAN single point (8 atoms, 432 k-points): 5 s on 4 vCPUs (AMD EPYC).", "r²SCAN ΔSCF core-level binding energy from a ground state and a spin-polarised core-hole run (64 atoms, 54 k-points): 77 s on 16 vCPUs (AMD EPYC).", "Together these used 11 vCPU-hours."]}}